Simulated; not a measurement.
{"formula": "La2FeSbO7", "space_group": "Imma", "property": "electric field gradients and quadrupole couplings", "method": {"name": "r²SCAN+U (U = 2.5 eV on Fe)", "program": "dft", "known_error": "In our tests on 74 crystals, none a known magnet or with a U, 83 quadrupole couplings lay typically 10% from the measured ones, but small ones can be far off, and in four salts with nearly degenerate d orbitals Fe's Mössbauer splittings were mostly 1.6 to 3 times too large."}, "notes": ["The gradients are for atoms at rest. Vzz is the tensor's principal value of largest size. A coupling is the size of eQVzz/h, for the isotope's tabulated quadrupole moment Q (Stone, IAEA, INDC(NDS)-0833, 2021). A site's number counts its element's sites in the structure's order.", "Spin–orbit coupling is left out, which can move the gradients at and beside Sb. In our tests it moved some heavy elements' by next to nothing, and Bi's in Bi₂Se₃ by over half.", "The gradients are those of the magnetic state, whose order, uneven filling of the orbitals or slight distortion can give a site a gradient or an asymmetry that the structure's symmetry forbids. Where it makes a site's atoms differ, the largest is given. An NQR line leaves out the hyperfine field of that order, which would split it.", "The remaining notes are on the crystal's structure and ground state.", "In our tests on oxides, the gap in r²SCAN with a U missed measured ones by 0.5 eV on average, and was about as often too wide as too narrow.", "r²SCAN+U can choose the wrong magnetic order, or give one to a crystal that really has none."], "caution": "Some of these results are doubtful; see the notes after them.", "structure": {"cell": {"a": 7.45, "b": 7.532, "c": 10.566}, "sites": [["La", "4a", 0, 0, 0], ["La", "4c", 0.25, 0.25, 0.25], ["Fe", "4d", 0.25, 0.25, 0.75], ["Sb", "4b", 0, 0, 0.5], ["O", "4e", 0, 0.25, 0.1262], ["O", "4e", 0, 0.25, 0.4282], ["O", "4e", 0, 0.25, 0.8298], ["O", "16j", 0.1957, 0.0422, 0.6241]], "relaxed_in": "r²SCAN+U (U = 2.5 eV on Fe)", "starting_structure": "a guess, made by putting other elements into another crystal's structure, and relaxing or resizing it with learned potentials"}, "values": {"sites": {"La1": {"Vzz_1e21_V_per_m2": -15.2, "asymmetry": 0.28, "isotope": "139La", "quadrupole_coupling_size_MHz": 75.9, "highest_NQR_line_MHz": 16.1}, "La2": {"Vzz_1e21_V_per_m2": -18.9, "asymmetry": 0.25, "isotope": "139La", "quadrupole_coupling_size_MHz": 94.3, "highest_NQR_line_MHz": 20.1}, "Fe": {"Vzz_1e21_V_per_m2": -5.53, "asymmetry": 0.42}, "Sb": {"Vzz_1e21_V_per_m2": 12.5, "asymmetry": 0.25, "Vzz_axis": "at 86° to its shortest bond (to O)", "isotope": "121Sb", "quadrupole_coupling_size_MHz": 164, "highest_NQR_line_MHz": 48.6}, "O1": {"Vzz_1e21_V_per_m2": 0.24, "asymmetry": 0.88, "isotope": "17O", "quadrupole_coupling_size_MHz": 0.15, "highest_NQR_line_MHz": 0.041}, "O2": {"Vzz_1e21_V_per_m2": 7.77, "asymmetry": 0.81, "isotope": "17O", "quadrupole_coupling_size_MHz": 4.81, "highest_NQR_line_MHz": 1.31}, "O3": {"Vzz_1e21_V_per_m2": 3.34, "asymmetry": 0.79, "isotope": "17O", "quadrupole_coupling_size_MHz": 2.07, "highest_NQR_line_MHz": 0.566}, "O4": {"Vzz_1e21_V_per_m2": 8.0, "asymmetry": 0.45, "isotope": "17O", "quadrupole_coupling_size_MHz": 4.95, "highest_NQR_line_MHz": 1.43}}}, "ground_state": {"method": "r²SCAN+U", "program": "dft", "energy_above_hull_meV_per_atom": 18, "magnetic_order": "antiferromagnetic"}, "notes_on_the_results": {"notes": ["By Löwdin's projections, Sb's p orbital along the axis of Vzz holds 0.58 electrons, and the two across it 0.59 each on average. These counts move charge from anions to cations, so they compare only between sites with like neighbours, and to about 0.03 electron. In our tests an imbalance of under 0.2 electron followed the gradient poorly.", "Where the asymmetry is near 1, Vzz's sign and axis say little."]}, "run_times": {"this_property": ["r²SCAN+U single point with electric field gradients (22 atoms, 5×5×5 k-mesh, spin-polarised): 28 s on 16 vCPUs (AMD EPYC).", "r²SCAN+U single point (22 atoms, 5×5×5 k-mesh, spin-polarised): 47 s on 16 vCPUs (AMD EPYC).", "Together these used 20 vCPU-minutes."]}}